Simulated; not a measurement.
{"formula": "SrMg2Br6", "space_group": "P-31m", "property": "band gap", "method": {"name": "HSE06, without phonons or spin–orbit coupling, but for the values that name the coupling", "program": "dft"}, "notes": ["The change that spin–orbit coupling makes to the gap is from HSE06 made self-consistent with it.", "Coordinates of k are in the reciprocal axes of the conventional cell."], "structure": {"cell": {"a": 6.856, "c": 6.55}, "sites": [["Sr", "1a", 0, 0, 0], ["Mg", "2d", "1/3", "2/3", 0.5], ["Br", "6k", 0.3627, 0, 0.2683]], "relaxed_in": "r²SCAN+rVV10", "starting_structure": "a calculated one from the Alexandria database"}, "values": {"band_gap_eV": 5.48, "gap_type": "direct", "valence_top_at": "Γ", "conduction_bottom_at": "Γ", "least_direct_gap_eV": 5.48, "band_gap_with_spin_orbit_eV": 5.35, "least_direct_gap_with_spin_orbit_eV": 5.35}, "ground_state": {"method": "r²SCAN+rVV10", "program": "dft", "energy_above_hull_meV_per_atom": 33, "band_gap_eV": 4.99, "magnetic_order": "none"}, "notes_on_the_results": {"notes": ["The valence bands are as high at a point near k = (0.17, 0.11, 0), to within 0.01 eV."], "on_the_method": {"known_error": "In our tests on ten ionic halides to which it gave 4 to 6 eV, HSE06 was 1.1 to 2.6 eV narrower than the measured band gap."}}, "run_times": {"this_property": ["HSE06 single point with band energies (9 atoms, 3×3×3 k-mesh, bands at 5 k-points): 16 s on 16 vCPUs (Intel Xeon).", "r²SCAN+SOC single point with band energies (9 atoms, 3×3×3 k-mesh, with a search for the band edges over many further k-points): 4 s on 16 vCPUs (Intel Xeon).", "HSE06+SOC single point with band energies (9 atoms, 3×3×3 k-mesh, bands at 1 k-point): 33 s on 16 vCPUs (AMD EPYC).", "r²SCAN single point, 2 runs (9 atoms): 6 s (150 k-points) and 8 s (4×4×4 k-mesh) on 4 vCPUs (Intel Xeon).", "r²SCAN single point with band energies, 2 runs (9 atoms, 4×4×4 k-mesh): 7 s (bands at 15 k-points) and 11 s (bands at 49 k-points) on 4 vCPUs (Intel Xeon).", "Together these used 16 vCPU-minutes."]}}